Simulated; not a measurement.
{"formula": "Cs2HgCl4", "space_group": "Pnma", "property": "refractive index and optical absorption", "method": {"name": "r²SCAN+rVV10 by independent particles, moved to HSE06's gap, without excitons, local fields, phonons or spin–orbit coupling", "program": "dft", "known_error": "In our tests on 54 crystals with direct gaps over 1.2 eV, it missed the refractive index measured below the gap by 3% on average, while Abbe numbers were about a quarter too high, and absorption near the edge was often only half the measured."}, "notes": ["If p, d or f levels of Hg form a band edge, spin–orbit coupling mixes them, which can shrink the spread between polarisations.", "The onsets rest on HSE06's gap, which is too narrow in such halides, and leave out excitons, which lower a real edge and so take back part of that error. In our tests on five, that gap lay from 1.5 eV under the measured edge of absorption to 0.3 above it.", "The remaining notes are on the crystal's structure and ground state.", "The gap of a halide in r²SCAN+rVV10 is typically 25 to 35% too narrow, by our tests."], "structure": {"cell": {"a": 9.869, "b": 7.432, "c": 13.136}, "sites": [["Cs", "4c", 0.0186, 0.25, 0.1713], ["Cs", "4c", 0.3849, 0.25, 0.9145], ["Hg", "4c", 0.2877, 0.25, 0.577], ["Cl", "4c", 0.0351, 0.25, 0.9024], ["Cl", "4c", 0.1777, 0.25, 0.4036], ["Cl", "8d", 0.1729, 0.5171, 0.6544]], "relaxed_in": "r²SCAN+rVV10", "starting_structure": "a calculated one from the Materials Project"}, "values": {"refractive_index_at_long_wavelengths": 1.72, "electronic_permittivity": 2.96, "refractive_index_at_589_nm": 1.75, "refractive_index_at_589_nm_by_polarisation": {"along a": 1.78, "along b": 1.75, "along c": 1.73}, "birefringence_at_long_wavelengths": 0.047, "birefringence_at_589_nm": 0.051, "abbe_number": 29, "onset_of_direct_absorption_at_1_per_μm_eV": 4.27, "onset_above_band_gap_eV": 0.03, "onset_of_direct_absorption_at_10_per_μm_eV": 4.67, "direct_absorption_at_589_nm_per_μm": 0, "efficiency_of_an_ideal_solar_cell_0.5_μm_thick_by_direct_absorption_percent": 0.0}, "ground_state": {"method": "r²SCAN+rVV10", "program": "dft", "energy_above_hull_meV_per_atom": 17, "magnetic_order": "none"}, "notes_on_the_results": {"notes": ["Every transition is moved up by 0.89 eV, which makes the least direct gap 4.23 eV, as in HSE06. That is also its band gap.", "The transition across r²SCAN+rVV10's least direct gap, at Γ, is allowed: its Kane energy 2|p|²/m is 1.31 eV, as a mean over polarisations (0.00 along a, 3.9 along b and 0.00 along c).", "Some polarisation reaches 1 per μm at 4.23 eV, and at 4.53 eV all of them do, a spread of 0.30 eV. By axis, it is first reached at 4.53 eV along a, 4.23 eV along b and 4.45 eV along c.", "Up to 11 eV, the mean ε₂, smoothed by 0.1 eV, has peaks of 2.4 at 5.2 eV, 1.7 at 6.6 eV, 3.6 at 8.9 eV and 4.4 at 10.2 eV.", "The remaining notes are on the crystal's structure and ground state.", "The crystal's relaxation began in space group P2_12_12_1 with 28 atoms in the primitive cell, and ended within 0.03 Å of the higher symmetry of space group Pnma.", "The crystal lies 17 meV per atom above another structure of this formula, one built by analogy with a form of Cs₂CdCl₄, in space group I4/mmm."]}, "run_times": {"this_property": ["HSE06 single point with band energies (28 atoms, 8 k-points, bands at 4 k-points): 40 s on 32 vCPUs (AMD EPYC).", "r²SCAN+rVV10 single point with independent-particle optics (28 atoms, 24 k-points, 296 bands, k·p interpolation between the k-points): 79 s on 16 vCPUs (AMD EPYC).", "r²SCAN+rVV10 single point with independent-particle optics (28 atoms, 24 k-points, 1 k-point for the optics, 66 empty bands): 41 s on 16 vCPUs (AMD EPYC).", "Together these used 53 vCPU-minutes."]}}